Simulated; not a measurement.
{"formula": "Bi2Te3", "space_group": "R-3m", "property": "large polarons", "method": {"name": "r²SCAN+rVV10, by Fröhlich's model and Feynman's solution of it, from the band masses, the Born charges and the vibrations at Γ, with the response to a field in r²SCAN", "program": "dft", "known_error": "In our tests on six simple semiconductors and halides, the electrons' coupling lay within 20% of the value that follows from measurements in five (listed by Devreese, arXiv:cond-mat/0004497) and was half of it in CuCl (whose measured phonon we took from memory), and holes, edges of d or f bands and compounds of Pb, Bi or Po weren't tested."}, "notes": ["Spin–orbit coupling is left out. Where the edge is made of the p, d or f levels of Bi or Te, it can change a mass severalfold, and the other values change with the mass.", "Masses are in electron masses, at the polar phonons' energy from each band edge, and α is the Fröhlich coupling. The model leaves out short-range forces, which can trap a carrier whatever its α.", "The remaining notes are on the crystal's structure and ground state.", "The ground state's two gaps alone don't show whether spin–orbit coupling has inverted the bands.", "Without spin–orbit coupling, the gap in r²SCAN+rVV10 of a compound of Pb, Bi or Po can be far wider than the real one, as it is in PbTe and Bi₂Te₃.", "With spin–orbit coupling a gap in r²SCAN+rVV10 is usually too narrow, unless the bands are inverted, so it needn't be nearer the real one than the gap without."], "caution": "Some of these results are doubtful; see the notes after them.", "values": {"electron_frohlich_coupling": 0.3, "electron_polaron_binding_meV": 4.3, "electron_polaron_mass_m_e": 0.13, "hole_frohlich_coupling": 0.35, "hole_polaron_binding_meV": 5.1, "hole_polaron_mass_m_e": 0.19, "mean_longitudinal_polar_phonon_meV": 15}, "structure": {"cell": {"a": 4.393, "c": 31.47}, "sites": [["Bi", "6c", 0, 0, 0.3982], ["Te", "3a", 0, 0, 0], ["Te", "6c", 0, 0, 0.2141]], "relaxed_in": "r²SCAN+rVV10", "starting_structure": "a measured one from the Crystallography Open Database"}, "ground_state": {"method": "r²SCAN+rVV10", "program": "dft", "energy_above_hull_meV_per_atom": 0, "magnetic_order": "none"}, "notes_on_the_results": {"notes": ["ε∞ is 24.24 and ε₀ is 74.1, and 1/ε∞ − 1/ε₀, as a mean over directions, is 0.0263. The longitudinal polar modes that screen most lie between 11 and 17 meV.", "Electrons, at Γ: the conductivity mass is 0.13, and α uses ⟨√m⟩² = 0.14. Summed over the polar modes, α is 0.30, and with a mean phonon of 14 meV the length √(ħ/2mω) is 43.3 Å. The polaron is bound by 4.3 meV, and its mass is 0.13. With the band's anisotropy, the coupling is taken to add to the polaron's mass as α = 0.35 would in a round band. By direction and band, the masses run from about 0.091 to 0.47 or more, so one mass stands for them only roughly.", "Holes, at Γ: the conductivity mass is 0.18, and α uses ⟨√m⟩² = 0.19. Summed over the polar modes, α is 0.35, and with a mean phonon of 14 meV the length √(ħ/2mω) is 37.1 Å. The polaron is bound by 5.1 meV, and its mass is 0.19. With the band's anisotropy, the coupling is taken to add to the polaron's mass as α = 0.39 would in a round band. By direction and band, the masses run from about 0.13 to 0.48 or more, so one mass stands for them only roughly.", "With so narrow a calculated gap, ε∞ and a light band's mass can be far off, and the polarons' values with them.", "Spin–orbit coupling more than halves the gap in r²SCAN+rVV10, so these values, which leave it out, may be far off.", "The remaining notes are on the crystal's structure and ground state.", "Learned potentials relaxed some other structures of this formula and put them higher, and DFT didn't calculate them, so one may still be lower."]}, "run_times": {"this_property": ["r²SCAN+rVV10 finite-difference Γ-point phonons with their ground state (5 atoms, 338 k-points): 82 s on 16 vCPUs (Intel Xeon).", "r²SCAN DFPT permittivity and Born charges with their ground state (5 atoms, 338 k-points, 4,096-point k-mesh for the field's response in a reduced basis): 35 min on 32 vCPUs (Intel Xeon).", "r²SCAN+rVV10 single point with band energies (5 atoms, 144 k-points, bands at 56 k-points): 19 s on 4 vCPUs (Intel Xeon).", "Together these used 19 vCPU-hours."]}}